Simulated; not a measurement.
{"title": "Selective deposition: the packing of a layer of SiMe₃(OMe) [methoxytrimethylsilane] on amorphous SiO₂ with 4.1 OH per nm²", "series": [{"series": "Selective deposition: a layer of SiMe₃(OMe) [methoxytrimethylsilane] on each surface", "what_changes": "the surface"}, {"series": "Selective deposition: a layer of each inhibitor on amorphous SiO₂ with 4.1 OH per nm²", "what_changes": "the inhibitor"}], "layer": "a layer of SiC₃H₉ from SiMe₃(OMe), held by Si–O bonds, in place of some of the face's H", "equation": "SiMe₃(OMe) + H* → SiC₃H₉* + CH₄O", "notation": "A star marks what is bound to the surface.", "method": {"slab": "The slab was cut from a glass that the learned potential PET-MAD-S 1.6 quenched from the melt, and that r²SCAN+rVV10 relaxed to zero stress. Its lower part is held, and the cut bonds there are capped with H or OH. That potential chose which silanols to condense, and annealed the top, and r²SCAN+rVV10 then chose among several forms. For this record DFT relaxed all but the 34 held atoms of the slab's 101 (Si₂₉H₁₂O₆₀), in a periodic cell of 12.05 by 12.04 Å at 91° (1.45 nm²) that is 27.5 Å high.", "dft": "Plane-wave PAW DFT, with a cutoff of 540 eV (around which the plane waves fade out), the Γ point alone, Gaussian smearing of 0.01 eV and a dipole correction. Each gas is one molecule in a box, at the same cutoff. Structures were converged on r²SCAN+rVV10's own forces, nearly always to 0.04 eV/Å, and to 0.1 unless a doubt says otherwise, by our optimiser, in which a learned potential only chooses the next point. Each energy is then a single point with a search for lower electronic states, magnetic ones included. The values in HSE06-D3(BJ), optB88-vdW, rev-vdW-DF2 and ωB97M-V are such single points on r²SCAN+rVV10's structures, and not those methods' own minima or saddles.", "form": "Its form is the product of a first reaction on the clean face: exchange of its OMe with the face's O–H.", "search": "Molecules were added one at a time, from 405 starts in all, which the potential PET-MAD (PET-MAD-S 1.6, learned from r²SCAN without spin), with D3(BJ) added, relaxed and ranked. In that search each took the lowest site that was left, and the earlier ones kept theirs, though DFT may have preferred other sites at each coverage. The best were also annealed from 450 K with a second learned potential. At each listed coverage DFT took a few steps from the best few of each search, and relaxed the lowest. A lower packing may exist.", "lower_forms": "In r²SCAN+rVV10, the search for another inhibitor's layer, of the same fragments, found the cell with 5 molecules 0.15 eV lower. In r²SCAN+rVV10, a start from the packing of an inhibitor with other tails found the cell with 3 molecules 0.19 eV lower and the cell with 4 molecules 0.15 eV lower. DFT relaxed each such form, in which molecules or protons have moved, and perhaps some of the face's own atoms and bonds. The energies below are the lowest forms', but the structures, their other properties and the run times are the first search's. The energy of taking one molecule from the full layer, or of filling its hole, doesn't use that other inhibitor's packing."}, "known_errors": ["This method's transition states missed our check against measurements: r²SCAN+rVV10 put 18 of 19, mostly of small molecules on silicon and metals, lower against the gas than experiments do, and was off by 0.38 eV on average (76% of their mean size, or 3.7 decades in a rate at 250 °C), and rev-vdW-DF2 by 0.30 eV (59%). A second check judged r²SCAN+rVV10's mean errors by pass marks that we fixed beforehand. Its measurements are mostly of small molecules, and its desorptions mostly of weakly bound ones, near 200 K. The 55 free-energy barriers to desorption from metals were 22% off, mostly too high, which passes, but is no better than guessing one value for all (rev-vdW-DF2 was 30% off, mostly too low, and misses). Without Au and Ag r²SCAN+rVV10's error is 32%, which would miss. The 31 on bare oxides and graphite were 18% off, which passes (rev-vdW-DF2 was 29% off, and misses). The 20 prefactors of desorption were 1.5 decades off, mostly too high, which only just passes, but is no better than guessing one value for all. The 16 free-energy barriers to a first reaction on metals were 26% off, mostly too low, which misses (rev-vdW-DF2 was 26% off, mostly too low, and misses). The 14 free-energy barriers to a layer's decomposition on metals were 51% off, mostly too high, which misses, and is no better than guessing one value for all (rev-vdW-DF2 was 50% off, and misses). The worst was four times too high, in a perfect layer that left its fragments no free site, and 3 more layers gave no value. The 10 chances that a precursor reacts at a collision were 4.2 decades off, too high in 8, which misses, and is no better than guessing one value for all (rev-vdW-DF2 was 4.0 decades off, too high in 8, and misses). About half of those references are our estimates from the dose that saturates a face, whereas the calculation is for its best site. The 12 chances that H₂ or CH₄ reacts at a collision with a metal were 1.6 decades off, too high in 12, which passes (rev-vdW-DF2 was 1.0 decades off, too high in 10, and passes). The 43 full layers' densities were 27% off, which misses. On metals the outcome was right for 42 of 43 molecules that react on heating, and 18 of 27 that leave whole, which misses. Another 5 of its slowest cases hadn't ended. No rate was checked for a precursor of Mo, Ru or Hf, on a native oxide, or for any precursor on a layer.", "Of 30 random early layers that were searched again, twice as hard and from another seed, 28 (nine on conductors) were compared in r²SCAN+rVV10, as the other two had since been given another form. The full layer's count changed in 10 (36%), by one molecule in seven and by two in three, so its density is rough. At the same coverage the mean energy of adding moved by 0.05 eV on average (4% of its mean size), either way. The first molecule's moved by over 0.1 eV in five, and by 0.69 eV (32%) at most.", "This is one patch of 1.5 nm² of one glass, whose sites differ from each other and from other patches'. It has strained small rings, and hollows about 5 Å deep.", "Every molecule takes one form, that of the first on the clean face, and counts only if it lies about as close to the face as that. Later reactions, such as further bonds to the face or cross-links, are left out, as are the barriers to adding each molecule. The cell holds a whole number of molecules, so the density comes in steps of 0.69 per nm². A real layer has disorder and gaps that so small a cell can't show.", "Energies are electronic ones, extrapolated to no smearing, with no zero-point, thermal or entropy terms and no spin–orbit coupling. They hold for this slab and coverage, and the slab's size wasn't varied for this case.", "These are calculated steps on ideal slabs, and no forecast of whether or where a film grows, even where the methods agree. A rule that we built on such steps called 22 of 50 published cases of selective deposition rightly (44%), where always saying “no selectivity” gets 25.", "The SiO₂ slab isn't in its lowest form. The values here count from the slab as it was prepared, unless they say otherwise."], "coverages": {"about": "An energy of adding is the equation's, for each molecule that was added since the row before, and is negative where that is favourable. Heights are those of each molecule's top atom above the clean face's four highest heavy atoms. The hidden share and the widest opening (a circle's diameter) are of the molecules' van der Waals spheres, seen from straight above. The spacing is the mean distance to the nearest molecule's foot. Charges are Bader's, for each molecule's largest fragment. All but the energies are r²SCAN+rVV10's.", "in_order": [{"molecules": 0, "per_nm2": 0.0, "protons_on_the_face": {"O–H": 6}, "dipole_e_Å": -0.49, "levels_from_the_vacuum_eV": {"highest_filled": -8.16, "lowest_empty": -1.93}}, {"molecules": 1, "per_nm2": 0.7, "energy_of_adding_eV": {"r²SCAN+rVV10": -0.49, "rev-vdW-DF2": -0.44, "optB88-vdW": -0.57, "HSE06-D3(BJ)": -0.6, "ωB97M-V": -0.52}, "bonds_to_the_face": {"Si–O": {"for_each_molecule": 1.0, "mean_Å": 1.65}}, "heights_Å": [2.7], "spacing_Å": 12.0, "hidden_share": 0.2, "widest_opening_Å": 10.2, "charge_e": 0.89, "protons_on_the_face": {"O–H": 5}, "dipole_e_Å": -0.42, "levels_from_the_vacuum_eV": {"highest_filled": -7.64, "lowest_empty": -1.82}}, {"molecules": 2, "per_nm2": 1.4, "bonds_to_the_face": {"Si–O": {"for_each_molecule": 1.0, "mean_Å": 1.67}}, "heights_Å": [2.8, 3.8], "spacing_Å": 5.6, "hidden_share": 0.42, "widest_opening_Å": 6.5, "charge_e": 0.88, "protons_on_the_face": {"O–H": 4}, "dipole_e_Å": -0.13, "levels_from_the_vacuum_eV": {"highest_filled": -7.17, "lowest_empty": -1.46}}, {"molecules": 3, "per_nm2": 2.1, "bonds_to_the_face": {"Si–O": {"for_each_molecule": 1.0, "mean_Å": 1.67}}, "heights_Å": [2.9, 3.3, 4.1], "spacing_Å": 5.1, "hidden_share": 0.63, "widest_opening_Å": 5.5, "charge_e": 0.87, "protons_on_the_face": {"O–H": 3}, "dipole_e_Å": 0.01, "levels_from_the_vacuum_eV": {"highest_filled": -6.97, "lowest_empty": -1.27}}, {"molecules": 4, "per_nm2": 2.8, "is": "the full layer", "bonds_to_the_face": {"Si–O": {"for_each_molecule": 1.0, "mean_Å": 1.67}}, "heights_Å": [2.8, 2.9, 3.3, 3.6], "spacing_Å": 5.1, "hidden_share": 0.79, "widest_opening_Å": 3.2, "charge_e": 0.87, "protons_on_the_face": {"O–H": 2}, "dipole_e_Å": 0.05, "levels_from_the_vacuum_eV": {"highest_filled": -6.93, "lowest_empty": -1.23}}, {"molecules": 5, "per_nm2": 3.4, "is": "one more than the full layer", "bonds_to_the_face": {"Si–O": {"for_each_molecule": 1.0, "mean_Å": 1.67}}, "heights_Å": [2.3, 3.0, 3.3, 3.8, 4.1], "spacing_Å": 4.4, "hidden_share": 0.91, "widest_opening_Å": 1.4, "charge_e": 0.86, "protons_on_the_face": {"O–H": 1}, "dipole_e_Å": 0.31, "levels_from_the_vacuum_eV": {"highest_filled": -6.65, "lowest_empty": -0.93}}]}, "full_layer": {"criterion": "By our own criterion the layer is full once further molecules would each gain over 0.5 eV less than the first, on average. That is the least limit that we use.", "molecules": 4, "per_nm2": 2.8, "count_by_each_method_among_the_listed_coverages": {"r²SCAN+rVV10": 4, "rev-vdW-DF2": 4, "optB88-vdW": 4, "HSE06-D3(BJ)": 4, "ωB97M-V": 4}}, "values": [{"quantity": "the energy of adding the first molecule", "eV": {"r²SCAN+rVV10": -0.49, "rev-vdW-DF2": -0.44, "optB88-vdW": -0.57, "HSE06-D3(BJ)": -0.6, "ωB97M-V": -0.52}, "agreement": "The slab's 5 methods with dispersion agree on the sign, and span 0.16 eV, or 33% of r²SCAN+rVV10's value."}, {"quantity": "the mean energy of adding a molecule, up to the full layer", "eV": {"r²SCAN+rVV10": -0.36, "rev-vdW-DF2": -0.33, "optB88-vdW": -0.49, "HSE06-D3(BJ)": -0.49, "ωB97M-V": -0.43}, "agreement": "The slab's 5 methods with dispersion agree on the sign, and span 0.16 eV, or 44% of r²SCAN+rVV10's value."}], "structure": {"about": "The full layer as r²SCAN+rVV10 relaxed it, in Å, without the hydrogens on carbon. The vacuum lies along +z.", "cell_in_the_plane": [[12.05, 0.0], [-0.18, 12.04]], "molecules": ["Si 12.29 0.55 16.83; C 12.09 1.22 18.55; C 12.48 -1.29 17.00; C 13.70 1.34 15.92", "Si 5.56 3.44 16.79; C 4.41 3.93 15.41; C 4.85 2.08 17.85; C 6.04 4.88 17.85", "Si 11.60 5.19 17.57; C 10.23 4.04 18.08; C 13.33 4.59 17.96; C 11.37 6.84 18.40", "Si 7.42 10.27 16.77; C 7.67 11.89 17.66; C 5.96 9.38 17.53; C 8.97 9.27 16.92"], "atoms_of_the_face_that_they_are_bonded_to": "O 7.10 10.52 15.14; O 10.93 0.88 15.94; O 6.99 2.89 16.08; O 11.53 5.35 15.91"}, "notes_on_the_results": {"doubts": ["By r²SCAN+rVV10 this form wouldn't be taken up in 100 s at 100 Pa and then stay for a second, between 100 and 300 °C, so the layer may not form."]}, "run_times": ["search for a layer's packing with the learned potential PET-MAD and D3(BJ), 6 runs (114 to 179 atoms): 245 to 495 s each on 32 vCPUs (AMD EPYC, Intel Xeon).", "r²SCAN+rVV10 relaxation, with the learned potential PET-MAD choosing the steps, 3 runs (101 to 137 atoms): 23 to 164 s each on 16 vCPUs (AMD EPYC, Intel Xeon).", "r²SCAN+rVV10 single point, with a search for lower electronic states, 8 runs (101 to 161 atoms): 47 to 128 s each on 16 vCPUs (AMD EPYC, Intel Xeon).", "anneals by molecular dynamics, and relaxations with a learned potential, and not DFT, 5 runs (113 to 161 atoms): 72 to 132 s each on one shared H100.", "r²SCAN+rVV10 start of a relaxation, with the learned potential PET-MAD choosing the steps, 25 runs (113 to 161 atoms): 28 to 274 s each on 16 vCPUs (AMD EPYC, Intel Xeon).", "r²SCAN+rVV10 relaxation of a molecule in the DFT code, with the learned potential PET-MAD choosing the steps, 2 runs (6 to 18 atoms): 46 to 52 s each on 8 vCPUs (AMD EPYC, Intel Xeon).", "r²SCAN+rVV10 single point of a molecule in the DFT code, with a search for lower electronic states, 2 runs (6 to 18 atoms): 17 to 48 s each on 8 vCPUs (AMD EPYC).", "search for a layer's weakest molecule with the learned potential PET-MAD and D3(BJ) (153 atoms): 84 s on 16 vCPUs (AMD EPYC).", "rev-vdW-DF2 single point, with a search for lower electronic states, 7 runs (101 to 161 atoms): 35 to 58 s each on 16 vCPUs (AMD EPYC, Intel Xeon).", "optB88-vdW single point, with a search for lower electronic states, 7 runs (101 to 161 atoms): 26 to 59 s each on 16 vCPUs (AMD EPYC, Intel Xeon).", "HSE06-D3(BJ) single point, with a search for lower electronic states (101 atoms): 16 s on one H200.", "ωB97M-V single point, with a search for lower electronic states (101 atoms): 29 s on one H200.", "HSE06-D3(BJ) single point, with a search for lower electronic states, 6 runs (113 to 161 atoms): 163 to 453 s each on 16 vCPUs (AMD EPYC, Intel Xeon).", "ωB97M-V single point, with a search for lower electronic states, 6 runs (113 to 161 atoms): 423 to 623 s each on 16 vCPUs (AMD EPYC, Intel Xeon).", "rev-vdW-DF2 single point of a molecule in the DFT code, with a search for lower electronic states, 2 runs (6 to 18 atoms): 13 to 105 s each on 8 vCPUs (AMD EPYC, Intel Xeon).", "optB88-vdW single point of a molecule in the DFT code, with a search for lower electronic states, 2 runs (6 to 18 atoms): 14 to 100 s each on 8 vCPUs (AMD EPYC, Intel Xeon).", "HSE06-D3(BJ) single point of a molecule in the DFT code, with a search for lower electronic states, 2 runs (6 to 18 atoms): 15 to 96 s each on 8 vCPUs (AMD EPYC, Intel Xeon).", "ωB97M-V single point of a molecule in the DFT code, with a search for lower electronic states, 2 runs (6 to 18 atoms): 35 to 226 s each on 8 vCPUs (AMD EPYC, Intel Xeon)."]}